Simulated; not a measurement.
{"formula": "Ru5AuAl6", "space_group": "Immm", "property": "optical response and colour of a metal", "method": {"name": "r²SCAN", "program": "dft", "known_error": "In our tests on 21 metals, its reflectance near 633 nm missed the measured one by 4 percentage points in the median, but by 19 to 28 in copper, TiN and AuAl₂, and in an earlier test by 38 in VN."}, "notes": ["The spectrum is that of independent particles, without local fields or spin–orbit coupling. The free electrons' damping isn't calculated, but taken as 0.1 eV. The transitions between bands are smeared by 0.1 eV, and their lifetimes, which would smooth peaks and dips, are left out.", "A reflectance is a flat surface's at normal incidence, and the colour is that of its mirror reflection in daylight. They and ε are means over polarisations. The film is free-standing and has that mean ε, and the sunlight is AM1.5G. The sphere is far smaller than the wavelength, and a value for a range is a mean over photon energy. The dip is the lowest clear local minimum from 390 to 750 nm, and its place is only rough.", "The lowest plasmon is taken as the first energy at which ε₁ rises through zero with an ε₂ under 2, or under 5 if that zero is sharp. The strongest peak of energy loss can lie far higher. Over 8 eV ε₁ often grazes zero, so the plasmon can be many eV wide, and another zero could have counted. Its energy hasn't been tested against measurement."], "structure": {"cell": {"a": 4.242, "b": 6.04, "c": 12.679}, "sites": [["Ru", "2a", 0, 0, 0], ["Ru", "4i", 0, 0, 0.3428], ["Ru", "4j", 0.5, 0, 0.1691], ["Au", "2d", 0.5, 0, 0.5], ["Al", "4h", 0, 0.2727, 0.5], ["Al", "8l", 0, 0.238, 0.1739]], "relaxed_in": "r²SCAN", "starting_structure": "a guess, made by putting other elements into another crystal's structure, and relaxing or resizing it with learned potentials"}, "values": {"unscreened_plasma_energy_of_free_electrons_eV": 4.63, "least_unscreened_plasma_energy_over_polarisations_eV": 3.7, "polarisation_of_plasmon_and_onset": "along a", "lowest_plasmon_eV": 23.15, "interband_onset_eV": null, "reflectance_percent": {"450 nm": 42, "550 nm": 39, "633 nm": 35, "650 nm": 35}, "permittivity_at_633_nm": {"ε1": 3.7, "ε2": 9.0}, "dip_in_reflectance": {"wavelength_nm": 660, "reflectance_percent": 35}, "interband_ε2": {"0.5 eV": 101, "0.75 eV": 32, "1 eV": 16, "1.25 eV": 9.9, "1.5 eV": 8.2, "2 eV": 9.1, "3 eV": 11, "5 eV": 6.2}, "colour_CIELAB": {"L*": 68, "a*": -1, "b*": -4, "C*": 5}, "sunlight_absorbed_by_an_opaque_piece_percent": 45, "daylight_through_a_10_nm_film_percent": 38, "width_of_hyperbolic_range_eV": 0.0, "absorption_of_a_small_sphere_in_water_um2_per_um3": {"400 to 700 nm": 16, "700 to 1350 nm": 11}, "mean_interband_ε2_from_800_to_2500_nm": 25}, "ground_state": {"method": "r²SCAN", "program": "dft", "energy_above_hull_meV_per_atom": 0, "magnetic_order": "none"}, "notes_on_the_results": {"notes": ["The free electrons' plasma energy is 4.63 eV (5.0 along a, 5.0 along b and 3.7 along c). The plasmon is given for light polarised along a, where the crystal conducts best. That polarisation's ε₁ first rises through zero at 1.72 eV, but with an ε₂ of 7.0 that is too damped to count as a plasmon. The lowest zero that is sharp, or has little loss, is the plasmon at 23.15 eV.", "Up to 8 eV, the mean ε₂ of the transitions between bands has local peaks of 13 at 2.7 eV and 9.3 at 6.7 eV. For light polarised along a, the ε₂ of the transitions between bands is already over 1 at 0.3 eV, the lowest energy that is looked at, so no onset is given. A clear window, in which it stays under 1 just above the plasmon, is looked for only where the plasmon lies under 5 eV.", "At 633 nm, depending on the polarisation, it reflects 33% along a, 39% along b and 34% along c, a contrast of 5 points by the unrounded values.", "Between 0.5 and 5 eV, a small sphere of it in water absorbs with its most prominent peak at 1.62 eV, where its cross-section for each volume is 22 μm² per μm³ and ε is −2.4 + 7.0i for the polarisation that absorbs most. By 5 eV that cross-section has risen further, to 46. The sphere's plasmon needs ε₁ near −3.5 and a small ε₂.", "From 1.71 eV to 1.81 eV, ε₁ is negative for one polarisation and positive for another, and that is the widest of several such stretches. But to count as hyperbolic it has to be larger in size than ε₂ in both, and no such range is 0.05 eV wide. Within that stretch it comes nearest at 1.75 eV, where ε is 0.72 + 7.0i along a, −0.96 + 9.6i along b and 0.86 + 7.3i along c."]}, "run_times": {"this_property": ["r²SCAN single point with independent-particle optics (12 atoms, 432 k-points, 76 empty bands): 26 min on 4 vCPUs (AMD EPYC)."]}}